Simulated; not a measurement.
{"formula": "Mn2CoGa", "space_group": "Imm2", "property": "surface energy and work function", "of": {"face": "(0 1 1)", "terminations": ["Mn, with Co at 0.91 Å beneath it as cut", "Mn, with Ga at 0.95 Å beneath it as cut"]}, "method": {"name": "r²SCAN on a slab", "program": "dft", "known_error": "In our r²SCAN tests on four faces of Fe and Ni, work functions were 0.25 to 1.0 eV too low, and Fe's mean surface energy matched measurement; other magnets' are untested."}, "notes": ["The slab was started in the crystal's magnetic order, and no other was tried at the face.", "The surface stress is rough: in our test on one face of a metal, it went from 0.8 to 1.9 N/m with the mesh and the thickness.", "The moments are sizes, for each element's outermost atoms, however deep those lie. Each is within a sphere whose radius is about 0.4 of its atom's shortest bond, so a change in that bond at the face changes the value by that alone.", "The cut breaks 21.1 Mn–Co (2.59 to 2.92 Å), 21.1 Mn–Ga (2.59 to 2.84 Å), 21.1 Mn–Mn (2.58 to 2.87 Å) and 7.0 Co–Ga (2.94 Å) bonds per nm², for the two new faces together.", "The slab's two sides differ, so its energy and stress are their means, and any pair of numbers is in the order of the terminations.", "The slab is bare and stoichiometric. A learned potential (PET-OMat) chose its cut and starting positions, from which r²SCAN relaxed it, with its middle held. A reconstruction may have been missed, and no other thickness was tried.", "The remaining notes are on the crystal's structure and ground state.", "r²SCAN puts the magnetic metals Cr, Fe and Co too low in energy beside many of their compounds, so one that has been made can seem unstable, most of all where that element is among its competing phases.", "r²SCAN can give a metal moments that are too large, or that the real one lacks, and can choose the wrong order.", "r²SCAN's large moments on Mn made several metals' volumes over 5% too large in our tests."], "caution": "The crystal's structure or ground state is in some doubt; see the notes after the results.", "values": {"mean_surface_energy_J_per_m2": 1.97, "work_function_eV": [3.83, 3.84], "mean_tensile_surface_stress_averaged_over_directions_N_per_m": 2.0, "outer_atoms_move_out_from_slab_middle_A": [{"Mn": 0.1}, {"Mn": -0.11}], "moment_within_spheres_of_topmost_atoms_μB": [{"Mn": 4.0, "Co": 1.46}, {"Mn": 3.96, "Co": 1.67}], "their_moment_within_spheres_in_the_crystal_μB": [{"Mn": 3.5, "Co": 1.7}, {"Mn": 3.53, "Co": 1.7}]}, "structure": {"cell": {"a": 3.131, "b": 4.134, "c": 8.096}, "sites": [["Mn", "2a", 0, 0, 0], ["Mn", "2b", 0, 0.5, 0.2465], ["Co", "2a", 0, 0, 0.5008], ["Ga", "2b", 0, 0.5, 0.759]], "relaxed_in": "r²SCAN", "starting_structure": "a calculated one from the Materials Project", "slab": {"atoms": 24, "thickness_A": 11.0, "surface_cell": {"a": 3.13, "b": 9.09, "gamma": 90.0}}}, "ground_state": {"method": "r²SCAN", "program": "dft", "energy_above_hull_meV_per_atom": 40, "magnetic_order": "antiferromagnetic"}, "notes_on_the_results": {"notes": ["Another cut of this face gives 1.91 J/m², as the mean of its two sides.", "The remaining notes are on the crystal's structure and ground state.", "The crystal's relaxation began in space group F-43m with 4 atoms in the primitive cell, and didn't keep that symmetry.", "The crystal lies 40 meV per atom above another structure of this formula, one from our own calculations in space group Cmcm.", "Against the structure on which the magnetic orders were first compared, the lowest one's relaxation strains the crystal by up to 35.4% and shifts atoms by up to 0.05 Å."]}, "run_times": {"this_property": ["The learned potential PET-OMat, first guess at the structure, which DFT may not use (8 atoms): 8 s on 4 vCPUs (Intel Xeon).", "The learned potential PET-OMat, screening and relaxations of candidate slabs, 3 runs (at most 96 atoms): from 33 s (1 face) to 94 s (13 faces) on 16 vCPUs (AMD EPYC), summing to 3.0 min.", "r²SCAN relaxation in a fixed cell, 5 runs (spin-polarised, cell with vacuum): from 2.6 min (16 atoms, 108 k-points, 4 steps) to 3.2 h (64 atoms, 25 k-points, 5 steps) on 16 vCPUs (AMD EPYC), summing to 3.9 h.", "r²SCAN single point, 8 runs (spin-polarised): from 57 s (8 atoms, 1,944 k-points) to 10 min (32 atoms, 98 k-points, cell with vacuum) on 16 vCPUs, summing to 36 min.", "r²SCAN single point (64 atoms, 49 k-points, spin-polarised, cell with vacuum): 36 min on 32 vCPUs (AMD EPYC).", "Together these used 92 vCPU-hours.", "These runs were for 5 cuts of its faces together."]}}